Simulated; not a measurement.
{"formula": "La3Mg2Sb3O14", "space_group": "R-3m", "property": "spin–orbit splittings at the band edges", "method": {"name": "r²SCAN with spin–orbit coupling", "program": "dft", "known_error": "In our tests on 11 semiconductors with no atom heavier than tellurium, r²SCAN's split-off energies were typically 5% under the measured ones (in Carrier and Wei, arXiv:cond-mat/0403409), while its gaps are usually too narrow, and its spin splittings have had only one test against measurement (Sakano et al., arXiv:1205.3005)."}, "notes": ["The bands, and so the gap, were made self-consistent with spin–orbit coupling, with no atom moved.", "The crystal has an inversion, which with time reversal keeps every level twofold, so no band's spins are split.", "The remaining notes are on the crystal's structure and ground state.", "The gap in r²SCAN is typically 20 to 30% too narrow, by our tests."], "caution": "The crystal's structure or ground state is in some doubt; see the notes after the results.", "values": {"r²SCAN_gap_without_the_coupling_eV": 3.66, "r²SCAN_gap_with_the_coupling_eV": 3.6, "valence_top_at": "Γ", "conduction_bottom_at": "Γ", "valence_spin_splitting_meV": 0, "valence_spin_splitting_coefficient_α_eV_Å": 0, "conduction_spin_splitting_meV": 0, "conduction_spin_splitting_coefficient_α_eV_Å": 0}, "structure": {"cell": {"a": 7.497, "c": 17.744}, "sites": [["La", "9d", 0.5, 0, 0.5], ["Mg", "3a", 0, 0, 0], ["Mg", "3b", 0, 0, 0.5], ["Sb", "9e", 0.5, 0, 0], ["O", "6c", 0, 0, 0.111], ["O", "18h", 0.1327, 0.8673, 0.687], ["O", "18h", 0.1422, 0.8578, 0.4413]], "relaxed_in": "r²SCAN", "starting_structure": "a calculated one from the Open Quantum Materials Database"}, "ground_state": {"method": "r²SCAN", "program": "dft", "energy_above_hull_meV_per_atom": 7, "magnetic_order": "none"}, "notes_on_the_results": {"notes": ["Without the coupling, neither edge is a threefold level that lies clear of the other bands, so no split-off energy is given.", "The remaining notes are on the crystal's structure and ground state.", "The crystal lies 7 meV per atom above another structure of this formula, one from our own calculations in space group Cm."]}, "run_times": {"this_property": ["r²SCAN+SOC single point with band energies (22 atoms, 50 k-points, with a search for the band edges over many further k-points): 20 s on 16 vCPUs (AMD EPYC)."]}}